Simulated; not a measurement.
{"formula": "CdIn2Br4", "space_group": "Pbam", "property": "spin–orbit splittings at the band edges", "method": {"name": "r²SCAN with spin–orbit coupling", "program": "dft", "known_error": "In our tests on 11 semiconductors with no atom heavier than tellurium, r²SCAN's split-off energies were typically 5% under the measured ones (in Carrier and Wei, arXiv:cond-mat/0403409), while its gaps are usually too narrow, and its spin splittings have had only one test against measurement (Sakano et al., arXiv:1205.3005)."}, "notes": ["The bands, and so the gap, were made self-consistent with spin–orbit coupling, with no atom moved.", "The crystal has an inversion, which with time reversal keeps every level twofold, so no band's spins are split.", "Coordinates of k are in the reciprocal axes of the conventional cell.", "The remaining notes are on the crystal's structure and ground state.", "The gap of a halide in r²SCAN+rVV10 is typically 25 to 35% too narrow, by our tests."], "values": {"r²SCAN_gap_without_the_coupling_eV": 2.15, "r²SCAN_gap_with_the_coupling_eV": 2.12, "valence_top_at": "Γ", "conduction_bottom_at": "zone-boundary point k = (0, 0, 0.5)", "valence_spin_splitting_meV": 0, "valence_spin_splitting_coefficient_α_eV_Å": 0, "conduction_spin_splitting_meV": 0, "conduction_spin_splitting_coefficient_α_eV_Å": 0}, "structure": {"cell": {"a": 8.886, "b": 12.197, "c": 4.123}, "sites": [["Cd", "2a", 0, 0, 0], ["In", "4h", 0.0846, 0.3249, 0.5], ["Br", "4g", 0.1409, 0.801, 0], ["Br", "4h", 0.1871, 0.0761, 0.5]], "relaxed_in": "r²SCAN+rVV10", "starting_structure": "a calculated one from the Alexandria database"}, "ground_state": {"method": "r²SCAN+rVV10", "program": "dft", "energy_above_hull_meV_per_atom": 21, "magnetic_order": "none"}, "notes_on_the_results": {"notes": ["Without the coupling, neither edge is a threefold level that lies clear of the other bands, so no split-off energy is given."]}, "run_times": {"this_property": ["r²SCAN single point, 2 runs (14 atoms): 21 s (30 k-points) and 32 s (84 k-points) on 4 vCPUs (Intel Xeon).", "r²SCAN single point with band energies (14 atoms, 30 k-points, bands at 55 k-points): 6 s on 16 vCPUs (AMD EPYC).", "r²SCAN single point with band energies (14 atoms, 30 k-points, bands at 22 k-points): 33 s on 4 vCPUs (Intel Xeon).", "r²SCAN+SOC single point with band energies (14 atoms, 30 k-points, with a search for the band edges over many further k-points): 30 s on 16 vCPUs (Intel Xeon).", "Together these used 15 vCPU-minutes."]}}